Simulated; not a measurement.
{"formula": "Y8Ni2Pd", "space_group": "C2/m", "property": "orbital make-up of the electronic states", "method": {"name": "r²SCAN, with Löwdin's projections of the states", "program": "our DFT code", "known_error": "In our tests on 61 crystals, our DFT code and VASP agreed within 0.05 eV on a centre and 1 point on a share nine times in ten, but another choice of orbitals often changes a share by 10 to 60% of itself, and typically moves a centre by 0.1 eV, or by 0.3 for an early metal's d and 0.7 for a metal's p."}, "notes": ["Our DFT code projects the states on free atoms' orbitals, made orthogonal by Löwdin's method, and our own script averages over energy, so counts and shares are approximate.", "A shell's centre is the mean energy of the middle 80% of its filled states, over all its element's atoms, and its marks are the means around their 10% and 90% points. Its count includes its share of the bonds, so a formally empty shell has one too.", "Energies are from the Fermi level, and states are counted down to −12 eV, or −17 for Y 4d. A shell may have gaps between its marks, so its centre is a mean and needn't be a level. Weight in a distant band can pull a mark far out, and the centre too.", "Densities of states are of both spins, and are converged to about 5%, except beside narrow peaks and in dips. Those at the Fermi level are averaged over about 0.1 eV, so beside a steep edge they take in its tail.", "The rest of the states lies in shells that aren't named, such as most elements' outer s, or in no orbital, as between the atoms. Most metals' empty p shells aren't projected on, so their neighbours' counts and shares take in part of that weight.", "The d shell of Y is wide enough to take in part of the neighbours' states, so its weight in the filled states and at the Fermi level can be too high."], "caution": "The crystal's structure or ground state is in some doubt; see the notes after the results.", "values": {"filled_shells": {"Y 4d": {"electrons_per_atom": 2.1, "centre_eV": -1.34, "lower_mark_eV": -3.1, "upper_mark_eV": -0.2}, "Ni 3d": {"electrons_per_atom": 8.8, "centre_eV": -1.83, "lower_mark_eV": -2.2, "upper_mark_eV": -1.2}, "Pd 4d": {"electrons_per_atom": 9.3, "centre_eV": -3.42, "lower_mark_eV": -3.6, "upper_mark_eV": -3.0}}, "states_at_the_fermi_level_per_eV_per_atom": 1.0, "mean_states_per_eV_per_atom_in_ranges_from_the_fermi_level": {"−1.5 to 0 eV": 0.86, "−0.3 to 0 eV": 1.06, "0 to 0.3 eV": 0.92, "0 to 1.5 eV": 1.0}, "shares_at_the_fermi_level_percent": {"Y 4d": 72, "Ni 3d": 8, "Pd 4d": 3, "the rest": 18}, "states_at_the_fermi_level_per_eV_per_atom_of_its_element": {"Y 4d": 0.98, "Ni 3d": 0.43, "Pd 4d": 0.29}}, "structure": {"cell": {"a": 17.502, "b": 5.06, "c": 6.643, "beta": 107.27}, "sites": [["Y", "4i", 0.0924, 0, 0.4579], ["Y", "4i", 0.1755, 0, 0.9873], ["Y", "4i", 0.3003, 0, 0.6636], ["Y", "4i", 0.4622, 0, 0.2091], ["Ni", "4i", 0.3193, 0, 0.2763], ["Pd", "2a", 0, 0, 0]], "relaxed_in": "r²SCAN", "starting_structure": "a calculated one from the Alexandria database"}, "ground_state": {"method": "r²SCAN", "program": "our DFT code", "energy_above_hull_meV_per_atom": 62, "magnetic_order": "ferromagnetic"}, "notes_on_the_results": {"notes": ["Within 1.5 eV of the Fermi level the density of states, per eV and atom and averaged over about 0.1 eV, is highest (1.66) at +1.35 eV. Within 1.5 eV of the Fermi level it is lowest (0.47) at −1.15 eV.", "The remaining notes are on the crystal's structure and ground state.", "DFT often gives a metal weak moments that the real one lacks, so this one's may not be real."]}, "run_times": {"this_property": ["Our DFT code, r²SCAN single point with density of states (11 atoms, 384 k-points, 2,156-point k-mesh for the density of states, spin-polarised): 3.7 min on 16 vCPUs (AMD EPYC)."]}}